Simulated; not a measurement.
{"material": "amorphous SiO₂/largely crystalline HfO₂ with an oxide layer of 75% Ta and 25% Zr", "family": "dipole layers between amorphous silica and largely crystalline hafnia", "design": {"dopant": "Zr", "codopant": "Ta", "share": 75}, "added_cations_1e14_per_cm2": {"Ta": 5.44, "Zr": 1.81}, "method": "Learned potentials made this structure. NEP89 quenched the two films, and PET-MAD relaxed them, and then, with every mass set to 25 u, melted the middle of the stack at 5000 K, held it at 3200 K for 4.5 ps, cooled it to 1400 K in 9 ps and then to 100 K, and relaxed it. r²SCAN at 500 eV (PAW, Γ point, dipole correction) then relaxed it for up to 12 steps, towards 0.12 eV/Å. Atoms tagged 0 stayed where the potentials put them, and those tagged 2 moved as one body. The undoped stacks' and crystalline oxides' values were calculated beforehand in the DFT code, with the same PAW files. A threshold shift is the vacuum step of a blank, which is the same stack with a layer of HfO₂, less this stack's.", "check_against_measurements": "This method missed its check: for six elements, differences between mean shifts were 0.32 V off, where 0.25 was allowed and predicting no change gives 0.44. That supports a large change's direction, and not its size. The other quantities are unchecked. No measured shift was compared for Zr.", "limits": "There is no silicon channel, gate metal or fixed charge, and the layer was put at the interface by hand. The potentials have no explicit long-range electrostatics. PET-MAD's energies favour large dipoles more than r²SCAN's do, so it probably exaggerates differences between layers. The slab's free faces can set its gap. The melt's height is fixed by an assumed volume for each oxide, which the added thickness mostly repeats.", "note": "This is one small glass. Its step scatters from glass to glass by 0.6 to 1.2 V, depending on the layer, so only the mean of many is a prediction. A state's shares are as the DFT code divides it among the atoms, and another division would give other shares.", "zero_of_the_shifts": "The blank only adds HfO₂ to HfO₂, which should shift nothing, yet its vacuum step lies 0.26 ± 0.05 V from that of the stack with no layer, for an unknown cause. So the zero of these shifts is unsure by about that much, and those from the blank were mostly more negative than the measured ones. This layer's mean shift is negative from the blank and positive from the stack with no layer, so the calculation doesn't show which way it moves a threshold.", "threshold_shift_of_all_cells_V": {"mean": -0.092, "standard_error": 0.071, "cells": 126, "mean_from_the_stack_with_no_layer": 0.18}, "r2SCAN": {"vacuum_step_hafnia_less_silica_eV": -1.41, "slab_gap_eV": 3.98, "highest_filled_state_shares": {"O": 0.94, "Si": 0.0, "Hf": 0.02, "Ta": 0.03, "Zr": 0.01}, "lowest_empty_state_shares": {"O": 0.35, "Si": 0.01, "Hf": 0.01, "Ta": 0.58, "Zr": 0.05}, "threshold_shift_V": -0.293, "largest_force_left_eV_per_angstrom": 0.051, "dopants": {"Ta": {"effective_coordination_number": 4.59, "oxygen_bond_angstrom": 1.912, "share_of_its_oxygens_on_Si": 0.31, "share_of_its_oxygens_on_Hf": 0.42}, "Zr": {"effective_coordination_number": 5.14, "oxygen_bond_angstrom": 2.072, "share_of_its_oxygens_on_Si": 0.2, "share_of_its_oxygens_on_Hf": 0.4}}, "Si_O_Si_bridges": 42, "oxygens_on_one_Si": 12, "O_O_bonds": 0}, "structure_from_the_learned_potentials": {"cell_angstrom": [10.5, 10.5, 30.0], "elements": "O O O O O Si Si Si Si O Si Si O O O O O O O O Si Si O O Si Si O O O O Si O O Si Si O O Si O O Si Si Si Si O Si O O O O O O Si Si O O O Si O O O O O Si O O O O O Si O O Hf O Hf Hf Hf Hf O O O O O O O O O O O Hf O O O O O O O O O O O O O O Hf Hf Hf O O O O O Hf Hf Hf O O O O O Hf Hf Hf Hf Hf Hf O Hf O Hf Hf O O O O O Hf Hf O O Hf O O O O O O Ta O O Ta O O O O O O Zr Ta O Zr O O Ta O Ta O O O O Ta", "tags": "011010011110010011100101011000111100001111111011100001110000000000111001221111211121211221222121121212211212212121211212122122221122111121222112111111111111111111111111111", "positions_angstrom": [[1.5, 6.109, 8.831], [0.529, 10.281, 11.791], [9.197, 0.144, 9.98], [9.453, 1.032, 5.504], [3.479, 9.468, 11.042], [4.208, 8.184, 6.509], [9.647, 2.476, 6.299], [1.749, 7.381, 14.202], [9.158, 7.549, 13.184], [4.96, 1.064, 11.581], [7.115, 4.786, 9.762], [3.072, 6.487, 8.698], [7.533, 4.379, 8.2], [2.175, 6.119, 15.089], [8.498, 3.562, 5.886], [2.8, 2.696, 7.823], [0.435, 4.758, 11.987], [3.106, 4.112, 12.079], [5.338, 7.948, 11.814], [9.347, 2.106, 7.862], [7.524, 4.675, 6.614], [9.499, 5.248, 11.385], [7.769, 8.031, 7.943], [2.553, 1.285, 10.247], [6.704, 9.218, 7.973], [0.202, 7.052, 9.172], [0.218, 7.472, 13.654], [3.265, 4.152, 5.739], [8.193, 6.123, 6.23], [9.105, 8.671, 5.703], [1.562, 3.713, 12.562], [4.267, 9.837, 13.49], [9.356, 1.27, 13.269], [8.415, 0.869, 14.532], [9.963, 10.041, 6.016], [0.976, 9.902, 5.496], [5.645, 8.907, 6.788], [2.952, 1.328, 8.688], [6.921, 0.428, 14.007], [0.959, 2.328, 11.997], [3.964, 8.645, 12.388], [9.977, 9.492, 10.884], [0.409, 1.04, 12.784], [3.954, 0.415, 10.521], [9.768, 6.149, 10.08], [2.338, 2.895, 6.267], [1.326, 0.702, 14.056], [4.001, 6.762, 10.034], [5.784, 4.057, 10.425], [3.351, 7.867, 7.862], [0.69, 3.065, 6.134], [9.98, 10.101, 7.638], [4.397, 5.188, 6.377], [5.494, 7.48, 10.249], [5.877, 8.811, 9.37], [6.663, 6.358, 9.956], [5.934, 4.643, 6.174], [2.359, 10.478, 6.111], [3.961, 5.355, 7.945], [3.424, 9.337, 5.689], [2.252, 0.192, 7.743], [2.692, 1.472, 5.516], [4.458, 0.77, 8.952], [8.807, 7.499, 6.836], [10.143, 7.243, 7.699], [4.354, 6.725, 5.762], [0.339, 8.47, 9.94], [8.33, 4.284, 10.757], [5.784, 2.907, 13.105], [9.003, 0.622, 8.419], [7.481, 0.161, 7.99], [8.144, 7.692, 14.457], [3.972, 5.063, 24.075], [5.122, 3.312, 24.5], [7.99, 8.681, 20.352], [5.457, 3.288, 18.95], [0.443, 6.909, 18.817], [8.479, 8.487, 16.635], [10.372, 3.322, 24.504], [1.92, 10.325, 20.836], [4.989, 5.373, 15.762], [1.542, 3.444, 20.768], [2.68, 3.32, 24.451], [7.239, 6.825, 20.71], [5.442, 5.063, 22.686], [6.726, 3.316, 20.827], [7.43, 9.217, 18.446], [5.441, 8.565, 22.684], [10.368, 10.321, 24.499], [8.032, 1.589, 20.448], [7.926, 10.319, 24.449], [7.968, 8.569, 22.492], [5.443, 1.566, 22.681], [2.653, 0.287, 16.367], [2.677, 10.316, 24.446], [1.73, 8.566, 18.883], [4.588, 9.298, 19.605], [2.721, 1.572, 22.491], [6.921, 7.276, 16.653], [2.719, 8.57, 22.487], [6.945, 1.506, 18.793], [5.119, 10.315, 24.496], [5.117, 6.813, 24.499], [7.174, 4.473, 18.557], [0.726, 10.302, 15.881], [1.307, 10.321, 22.973], [2.758, 1.766, 20.357], [7.97, 5.067, 22.494], [10.368, 6.818, 24.5], [4.144, 6.71, 20.609], [7.925, 6.822, 24.45], [6.749, 10.323, 20.829], [6.561, 3.316, 22.974], [0.428, 10.132, 19.329], [1.31, 3.322, 22.976], [9.332, 0.084, 20.428], [9.83, 8.248, 19.844], [7.972, 1.571, 22.493], [9.295, 3.112, 20.289], [7.929, 3.319, 24.451], [3.032, 5.116, 20.289], [3.97, 8.564, 24.072], [9.22, 8.568, 24.077], [8.012, 4.961, 20.298], [6.556, 6.815, 22.975], [9.223, 5.068, 24.078], [2.676, 6.82, 24.442], [3.975, 1.565, 24.075], [1.565, 6.752, 20.786], [0.246, 3.56, 18.946], [6.558, 10.317, 22.974], [0.191, 8.57, 22.687], [4.256, 4.867, 18.573], [4.046, 3.35, 20.575], [4.367, 1.374, 19.068], [1.873, 8.679, 15.202], [9.224, 1.57, 24.078], [3.059, 8.316, 20.432], [0.193, 1.574, 22.688], [2.721, 5.065, 22.49], [1.306, 6.819, 22.971], [2.749, 3.466, 16.745], [5.902, 2.988, 16.982], [0.191, 5.069, 22.685], [5.077, 7.889, 14.819], [9.783, 5.431, 19.566], [0.593, 1.766, 16.228], [7.668, 3.557, 16.676], [9.032, 8.662, 11.952], [3.526, 7.474, 17.202], [2.274, 2.213, 15.51], [7.603, 4.923, 15.456], [9.116, 10.064, 15.248], [5.338, 10.093, 16.92], [4.034, 1.751, 14.669], [9.417, 3.497, 17.528], [8.15, 2.077, 15.548], [3.308, 5.497, 16.752], [5.734, 10.423, 18.677], [1.145, 1.604, 19.046], [3.86, 8.97, 16.024], [1.715, 3.482, 14.155], [10.149, 9.855, 17.527], [6.318, 6.475, 15.058], [2.796, 7.668, 12.945], [5.029, 4.271, 12.163], [9.856, 7.236, 17.156], [1.654, 5.203, 18.551], [8.782, 6.113, 12.534], [5.742, 5.635, 13.108], [5.228, 1.035, 13.482]]}, "structure_after_r2SCAN": {"cell_angstrom": [10.5, 10.5, 30.0], "elements": "O O O O O Si Si Si Si O Si Si O O O O O O O O Si Si O O Si Si O O O O Si O O Si Si O O Si O O Si Si Si Si O Si O O O O O O Si Si O O O Si O O O O O Si O O O O O Si O O Hf O Hf Hf Hf Hf O O O O O O O O O O O Hf O O O O O O O O O O O O O O Hf Hf Hf O O O O O Hf Hf Hf O O O O O Hf Hf Hf Hf Hf Hf O Hf O Hf Hf O O O O O Hf Hf O O Hf O O O O O O Ta O O Ta O O O O O O Zr Ta O Zr O O Ta O Ta O O O O Ta", "tags": "011010011110010011100101011000111100001111111011100001110000000000111001221111211121211221222121121212211212212121211212122122221122111121222112111111111111111111111111111", "positions_angstrom": [[1.5, 6.109, 8.831], [0.583, 10.342, 11.711], [9.205, 0.175, 9.972], [9.453, 1.032, 5.504], [3.521, 9.514, 11.031], [4.208, 8.184, 6.509], [9.647, 2.476, 6.299], [1.779, 7.468, 14.112], [9.193, 7.628, 13.109], [4.952, 1.17, 11.562], [7.121, 4.802, 9.75], [3.072, 6.487, 8.698], [7.533, 4.379, 8.2], [2.17, 6.191, 14.988], [8.498, 3.562, 5.886], [2.8, 2.696, 7.823], [0.442, 4.852, 11.952], [3.108, 4.21, 11.986], [5.381, 8.014, 11.792], [9.347, 2.106, 7.862], [7.524, 4.675, 6.614], [9.494, 5.304, 11.364], [7.769, 8.031, 7.943], [2.557, 1.308, 10.242], [6.704, 9.218, 7.973], [0.215, 7.074, 9.163], [0.252, 7.576, 13.566], [3.265, 4.152, 5.739], [8.193, 6.123, 6.23], [9.105, 8.671, 5.703], [1.582, 3.807, 12.476], [4.277, 9.941, 13.469], [9.406, 1.377, 13.117], [8.472, 0.995, 14.385], [9.963, 10.041, 6.016], [0.976, 9.902, 5.496], [5.645, 8.907, 6.788], [2.952, 1.328, 8.688], [6.97, 0.549, 13.913], [0.99, 2.432, 11.877], [4.023, 8.717, 12.381], [10.019, 9.532, 10.838], [0.462, 1.133, 12.657], [3.968, 0.464, 10.521], [9.742, 6.206, 10.059], [2.338, 2.895, 6.267], [1.392, 0.808, 13.923], [4.017, 6.765, 10.031], [5.799, 4.043, 10.368], [3.351, 7.867, 7.862], [0.69, 3.065, 6.134], [9.98, 10.101, 7.638], [4.397, 5.188, 6.377], [5.504, 7.497, 10.242], [5.879, 8.821, 9.359], [6.67, 6.374, 9.944], [5.934, 4.643, 6.174], [2.359, 10.478, 6.111], [3.961, 5.355, 7.945], [3.424, 9.337, 5.689], [2.252, 0.192, 7.743], [2.692, 1.472, 5.516], [4.458, 0.77, 8.952], [8.807, 7.499, 6.836], [10.143, 7.243, 7.699], [4.354, 6.725, 5.762], [0.378, 8.501, 9.904], [8.336, 4.321, 10.754], [5.787, 3.016, 13.085], [9.003, 0.622, 8.419], [7.481, 0.161, 7.99], [8.178, 7.83, 14.363], [4.179, 5.349, 23.858], [5.329, 3.598, 24.283], [8.169, 8.955, 20.148], [5.622, 3.543, 18.766], [0.593, 7.197, 18.616], [8.514, 8.62, 16.461], [10.579, 3.608, 24.287], [2.095, 10.602, 20.621], [5.028, 5.469, 15.569], [1.722, 3.727, 20.549], [2.887, 3.606, 24.234], [7.435, 7.095, 20.499], [5.65, 5.349, 22.469], [6.909, 3.58, 20.617], [7.549, 9.431, 18.24], [5.649, 8.851, 22.467], [10.576, 10.607, 24.282], [8.209, 1.865, 20.228], [8.134, 10.605, 24.232], [8.176, 8.855, 22.275], [5.65, 1.852, 22.464], [2.673, 0.398, 16.277], [2.884, 10.602, 24.23], [1.884, 8.846, 18.668], [4.753, 9.567, 19.409], [2.928, 1.858, 22.275], [6.956, 7.396, 16.525], [2.927, 8.856, 22.27], [7.141, 1.755, 18.554], [5.326, 10.601, 24.28], [5.324, 7.099, 24.282], [7.347, 4.708, 18.349], [0.778, 10.387, 15.712], [1.515, 10.608, 22.757], [2.927, 2.041, 20.145], [8.178, 5.354, 22.277], [10.575, 7.104, 24.283], [4.31, 6.993, 20.382], [8.132, 7.108, 24.233], [6.921, 10.609, 20.604], [6.768, 3.602, 22.757], [0.588, 10.412, 19.11], [1.518, 3.608, 22.759], [9.494, 0.351, 20.21], [10.009, 8.504, 19.687], [8.179, 1.857, 22.276], [9.472, 3.377, 20.05], [8.136, 3.605, 24.234], [3.206, 5.396, 20.09], [4.177, 8.85, 23.855], [9.427, 8.854, 23.86], [8.199, 5.227, 20.077], [6.764, 7.101, 22.758], [9.43, 5.354, 23.861], [2.883, 7.106, 24.226], [4.182, 1.851, 23.858], [1.74, 7.032, 20.574], [0.428, 3.834, 18.714], [6.766, 10.603, 22.757], [0.399, 8.856, 22.47], [4.405, 5.093, 18.374], [4.222, 3.617, 20.389], [4.547, 1.638, 18.88], [1.94, 8.767, 15.096], [9.431, 1.857, 23.862], [3.216, 8.594, 20.215], [0.4, 1.86, 22.471], [2.928, 5.351, 22.273], [1.513, 7.105, 22.754], [2.699, 3.609, 16.706], [6.023, 3.223, 16.797], [0.398, 5.355, 22.468], [5.114, 7.994, 14.669], [9.968, 5.695, 19.366], [0.606, 1.852, 16.078], [7.811, 3.73, 16.495], [9.055, 8.723, 11.884], [3.606, 7.622, 17.038], [2.286, 2.345, 15.447], [7.698, 5.073, 15.262], [9.171, 10.191, 15.093], [5.437, 10.295, 16.727], [4.052, 1.854, 14.638], [9.588, 3.748, 17.315], [8.266, 2.223, 15.392], [3.359, 5.643, 16.608], [5.895, 10.676, 18.466], [1.304, 1.872, 18.849], [3.936, 9.135, 15.887], [1.744, 3.576, 14.066], [10.223, 10.022, 17.377], [6.361, 6.59, 14.931], [2.838, 7.727, 12.874], [5.034, 4.348, 12.086], [9.933, 7.431, 16.98], [1.816, 5.504, 18.349], [8.789, 6.179, 12.511], [5.785, 5.721, 12.968], [5.253, 1.155, 13.452]]}, "run_times": ["melt and quench of 2 cells with the learned potential PET-MAD, 64 runs (171 atoms): 2,105 to 7,622 s each on 4 vCPUs (AMD EPYC, Intel Xeon).", "r²SCAN relaxation, 127 runs (171 atoms): 131 to 678 s each on 16 vCPUs (AMD EPYC, Intel Xeon).", "HSE06 single point, 4 runs (171 atoms): 549 to 724 s each on 16 vCPUs (AMD EPYC)."]}